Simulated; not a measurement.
{"formula": "BaMgF4", "space_group": "Cmc2_1", "property": "point defect", "of": {"defect": "interstitial Mg"}, "method": {"name": "r²SCAN supercell at one k-point, searched from several starting structures in PBEsol, corrected for its size, and set against HSE06's band edges", "program": "VASP 6.6.1, with our DFT code for the band edges and the permittivity, and pydefect 0.10.1 for the correction", "known_error": "This sort of defect wasn't checked systematically, but donors' levels deeper than 0.1 eV were 0.4 eV from measured ones on average, and anion vacancies' 0.6 eV; formation energies were 0.5 eV off for Schottky and Frenkel pairs, nearly all in halides, and a like calculation of neutral oxygen vacancies was 0.8 eV off."}, "notes": ["Charges from +2 to 0 were calculated, in a supercell of 48 atoms whose images lie 9.5 Å apart. There, at one mean-value k-point, away from Γ, VASP relaxed seven defect structures with PBEsol, and then, with r²SCAN, the best at each charge that the defect held. A relaxation stops, often at its first step in the second functional, once it is predicted to gain under 4 meV more in the first or 8 meV in the second, and that gain is counted. One that runs out of steps may have up to 50 meV left. The size correction (after Kumagai and Oba) uses a static permittivity of 8.0 to 15.4 by axis.", "The remaining notes are on the crystal's structure and ground state.", "The gap of a halide in r²SCAN is typically 25 to 35% too narrow, by our tests."], "caution": "Some of these results are doubtful; see the notes after them.", "structure": {"cell": {"a": 4.124, "b": 14.477, "c": 5.819}, "sites": [["Ba", "4a", 0, 0.148, 0], ["Mg", "4a", 0, 0.4141, 0.0366], ["F", "4a", 0, 0.079, 0.5453], ["F", "4a", 0, 0.3039, 0.2337], ["F", "4a", 0, 0.333, 0.772], ["F", "4a", 0, 0.4753, 0.3462]], "relaxed_in": "r²SCAN", "starting_structure": "a measured one from the Crystallography Open Database"}, "values": {"host_band_gap_eV": 9.31, "stable_charges": [2, 1, 0], "further_charges_may_be_stable": true, "transition_levels": [{"charges": "+2/+1", "above_valence_band_eV": 7.95, "below_conduction_band_eV": 1.37, "kind": "electron localised at the defect"}, {"charges": "+1/0", "above_valence_band_eV": null, "below_conduction_band_eV": null}], "formation_energy_with_fermi_level_at_valence_band_top_eV": {"+2": -12.74, "+1": -4.79, "0": 4.09}, "formation_energy_with_fermi_level_in_mid_gap_eV": -3.43, "growth_for_these_energies": {"favours_the_defect": "most", "chemical_potentials_from_elements_at_0_K_eV": {"Mg": 0.0}, "in_equilibrium_with": ["elemental Mg"]}, "opposite_growth": {"chemical_potentials_from_elements_at_0_K_eV": {"Mg": -9.39}, "in_equilibrium_with": ["F₂ gas at 1000 K and 1 bar", "solid BaF₂ from the Materials Project", "solid Ba₂Mg₃F₁₀ from the Materials Project"], "adds_to_formation_energy_eV": 9.39}, "unpaired_electrons": {"+2": 0, "+1": 1, "0": 0}, "capture_of_a_carrier": {"charge_before": 1, "captures": "hole", "zero_phonon_line_eV": 7.95, "relaxation_energy_eV": 2.43, "mean_phonon_energy_meV": 37, "huang_rhys_factor": 65.2, "classical_barrier_to_nonradiative_capture_eV": 3.14, "emission_peak_if_radiative_eV": 5.52, "emission_width_at_300_K_eV": 0.9}}, "ground_state": {"method": "r²SCAN", "program": "our DFT code", "energy_above_hull_meV_per_atom": 4, "magnetic_order": "none"}, "notes_on_the_results": {"notes": ["Aligned by the mean electrostatic potential, HSE06's valence-band top lies 1.07 eV below r²SCAN's, and its conduction-band bottom 0.29 eV above r²SCAN's, whose gap is 7.95 eV with the supercell's settings. Unless it is said below, a deep level stays put while those edges move, so its depth changes by that edge's shift.", "At the level (+2/+1) the electron is localised on a single Ba (one with 12 F neighbours). Its energy is taken from the orbital that it fills, in the distorted cell with that orbital empty, since r²SCAN would spread it out, and moves with the conduction-band bottom from r²SCAN to HSE06. The level (+1/0) isn't settled, since if the localised electron comes out too deep, it comes out too near the conduction band. The crossing (+2/0) doesn't depend on that, and lies 8.42 eV above the valence-band top.", "At a charge of +2, it has 6 F at 1.94 to 2.25 Å. At a charge of 0, it has 4 F at 1.95 to 2.14 Å, and one F atom has moved 1.3 Å away from it. At a charge of +1 the defect has the localised electron. 50% of its orbital is on one Ba, with 19% on one Mg nearby. The Ba's 12 bonds to F, of 2.58 to 3.32 Å, change by between −0.37 and +0.75 Å. The Ba moves 0.37 Å relative to those neighbours.", "These energies put the crystal 4 meV per atom above its competing phases of other formulas, which is within the functional's error, so it is taken as level with them, which narrows the chemical potentials' range or fixes them.", "At a charge of +1 the defect can capture a hole from the valence-band top, which frees 7.95 eV. The atoms then move, by 8.9 amu^½ Å in mass-weighted distance, and give 2.43 eV to phonons, so the emission peaks at 5.52 eV. Of that relaxation, 0.94 eV is the correction for the cell's size, mostly for the ions' polarisation beyond it. The motion and its forces are only those within the cell. By the forces that set off that motion, the phonons' mean energy is 37 meV, and so the Huang–Rhys factor is 65. That makes the band 0.71 eV wide at half its height in the cold, and 0.90 eV at 300 K. The two states' parabolas cross 3.1 eV up, which is the classical barrier to capture without light. Any error in HSE06's gap passes into these energies. Stiff modes rule the phonons' mean energy, so the Huang–Rhys factor is a lower bound. The hole is taken from its band's edge, though by this method it first traps itself in this crystal, by 1.96 eV, which would lower the zero-phonon line by as much. In our tests in GaN, this method's emission peaks were 0.15 to 0.9 eV too low.", "No run was made at a negative charge, since the search stops where PBEsol shows no level of the defect's own for more electrons, so such a state isn't ruled out.", "By this method an electron also traps itself in the perfect crystal, by 0.46 eV, so no more than the rest of its depth binds it to the defect.", "These numbers aren't settled, and are only for information. Counted from the valence-band top, the runs put the level (+1/0) at 8.88 eV.", "F₂ is taken as no richer than at 1000 K and 1 bar, and all else is at 0 K. With the Fermi level less than 6.37 eV above the valence-band top its energy is below zero, so it would form until it had pushed the Fermi level back.", "The charge +1 may not be stable, since its electron moves with a band edge that may lie far beyond HSE06's. Only its likeliest places were calculated, so a lower one may have been missed. Only the nearest neighbours are listed, so longer bonds may be left out. HSE06 often makes so wide a gap too narrow, by a few tenths of an eV or, in the widest, by over 2 eV, so levels may lie further from one edge or both than is given, and one just inside the true gap may be missed. The edges' error also passes into the formation energies of charged states, and of those with a shallow or localised carrier."]}, "run_times": {"this_property": ["Our DFT code, r²SCAN single point (12 atoms, 48 k-points): 9 s on 4 vCPUs (AMD EPYC).", "Our DFT code, HSE06 single point with band energies (12 atoms, 36 k-points, bands at 3 k-points): 46 s on 16 vCPUs (AMD EPYC).", "Our DFT code, r²SCAN single point with band energies (12 atoms, 135 k-points, bands at 4 k-points): 18 s on 4 vCPUs (AMD EPYC).", "Our DFT code, r²SCAN DFPT Γ-point phonons, permittivity and Born charges with their ground state (12 atoms, 48 k-points, further k-points of its own for the field's response): 18 s on 16 vCPUs (AMD EPYC).", "pydefect, finite-size charge corrections, 17 runs: 2 to 4 s each on 4 vCPUs (AMD EPYC), summing to 48 s.", "Its runs, timed or not, include those on the perfect crystal, and any on an element, but not those behind its hull of competing phases."]}}